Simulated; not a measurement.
{"formula": "YPt7P2", "space_group": "I4/mmm", "property": "plasma frequency and Fermi velocity", "method": {"name": "r²SCAN", "program": "The DFT code and BoltzTraP2 26.3.1", "known_error": "In our tests on 28 metals, its plasma frequencies missed the measured ones by 13% in the median and were mostly too high, most of all in the magnets Fe and FeSn, at 1.7 and 2.6 times the measured."}, "notes": ["BoltzTraP2 interpolated the bands from 302 irreducible k-points. The sums over the Fermi surface are at 300 K, without spin–orbit coupling. The plasma frequency is Drude's, unscreened. All electrons are taken to have one mean free path λ, which isn't calculated. Correlations that make electrons heavier are left out."], "structure": {"cell": {"a": 3.997, "c": 20.175}, "sites": [["Y", "2a", 0, 0, 0], ["Pt", "2b", 0, 0, 0.5], ["Pt", "4d", 0, 0.5, 0.25], ["Pt", "8g", 0, 0.5, 0.1076], ["P", "4e", 0, 0, 0.3257]], "relaxed_in": "r²SCAN", "starting_structure": "a calculated one from the Alexandria database"}, "values": {"plasma_frequency_eV": 4.2, "rms_fermi_velocity_1e5_m_per_s": 5.74, "resistivity_times_mean_free_path_1e-16_ohm_m2": 19.8, "lowest_plasma_frequency_eV": 4.16, "highest_plasma_frequency_eV": 4.28, "resistivity_times_mean_free_path_along_best_axis_1e-16_ohm_m2": 19.3, "resistivity_times_mean_free_path_along_worst_axis_1e-16_ohm_m2": 20.8}, "ground_state": {"method": "r²SCAN", "program": "dft", "energy_above_hull_meV_per_atom": 63, "magnetic_order": "none"}, "notes_on_the_results": {"notes": ["The plasma frequency is 4.16 eV in the ab plane and 4.28 along c, with a root mean square of 4.20. On their own k-mesh, these sums have 0.33 states per eV and atom at the Fermi level.", "The resistivity times λ is 19.3 × 10⁻¹⁶ Ω m² in the ab plane and 20.8 along c, with a harmonic mean of 19.8."]}, "run_times": {"this_property": ["r²SCAN single point with band energies (10 atoms, 288 k-points, bands at 60 k-points): 15 s on 4 vCPUs (AMD EPYC).", "r²SCAN single point with band energies, 4 runs (10 atoms, 288 k-points): from 10 s (bands at 157 k-points) to 17 s (bands at 320 k-points) on 16 vCPUs (AMD EPYC), summing to 56 s.", "BoltzTraP2, band interpolation and Boltzmann transport, 3 runs (10 atoms, 7 bands): from 7 s (302 irreducible k-points) to 9 s (157 irreducible k-points) on 4 vCPUs (AMD EPYC), summing to 24 s.", "Together these used 18 vCPU-minutes."]}}